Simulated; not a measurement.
{"formula": "TlV5Se8", "space_group": "Cm", "property": "relaxed structure and formation energy", "method": {"name": "r²SCAN", "program": "our DFT code", "known_error": "On compounds other than oxides and halides in our tests, it missed measured formation enthalpies by 0.06 eV per atom and volumes by 1.6% on average. Its competing phases and elements may have used any of our builds. Put on one zero, their energies agreed within 0.13 meV per atom in nine of ten, but about one magnetic run in fifty ended in another state."}, "notes": ["A learned potential took the relaxation's first steps, and DFT finished it. No distortion of lower symmetry was looked for, except any that an order of spins or orbitals brings, so the crystal may be unstable against one.", "The values with spin–orbit coupling rest on a further run, with no atom moved and the spins started along c. All the others leave it out. In our tests on six compounds, our DFT code and VASP differed by 0.01 eV per atom on average in the coupling's effect on the formation energy.", "The hull is built from a list of measured and predicted phases of these elements, in the same method. Most of those were relaxed by a learned potential and then loosely by DFT, which in a few left the potential's cell as it was.", "In our tests the cohesive energies of 22 transition metals missed by 0.4 eV per atom on average, and a compound carries its elements' errors in proportion.", "Without spin–orbit coupling, which lowers free atoms of Tl, Pb, Bi and Po, the cohesive energy is too high.", "A label such as V1 counts that element's sites, in the structure's order.", "The formation energy is relative to hcp Tl, bcc V and trigonal Se.", "r²SCAN can choose the wrong magnetic order, or give one to a crystal that really has none."], "caution": "Some of these results are doubtful; see the notes after them.", "values": {"formation_energy_eV_per_atom": -0.949, "energy_above_hull_meV_per_atom": 4, "cohesive_energy_eV_per_atom": 4.21, "band_gap_eV": 0.14, "gap_is_direct": false, "least_direct_gap_eV": 0.21, "density_g_per_cm3": 6.08, "volume_Å3_per_atom": 21.29, "magnetic_order": "ferromagnetic", "kind_of_order_is_decided_in_this_method": false, "net_moment_μB_per_formula_unit": 10.0, "formation_energy_with_spin_orbit_eV_per_atom": -0.936, "band_gap_with_spin_orbit_eV": 0.13, "dimensions_of_bonding": 3, "is_polar": true, "nearest_neighbours_Å": {"V–Se": 2.4, "Tl–Se": 3.31}, "neighbours": {"Tl": "10 Se at 3.31 to 3.74 Å and 2 Tl at 3.66 Å", "V1": "6 Se (3 at 2.52, 1 at 2.61 and 2 at 2.65 Å) and 1 V at 3.14 Å [VSe₆ octahedron, angles 83 to 97°]", "V2, V4 and V5": "6 Se at 2.40 to 2.71 Å and 3 V at 3.14 to 3.26 Å [VSe₆ octahedron, uneven bonds, angles 81 to 100°]", "V3": "6 Se at 2.46 to 2.66 Å and 2 V at 3.22 Å [VSe₆ octahedron, angles 85 to 99°]", "Se1 and Se8": "4 V at 2.44 to 2.71 Å and 1 Tl at 3.58 to 3.69 Å", "Se2 and Se7": "5 V at 2.61 to 2.70 Å", "Se3, Se4 and Se6": "3 V at 2.40 to 2.54 Å and 2 Tl at 3.45 to 3.74 Å", "Se5": "3 V (2 at 2.52 and 1 at 2.66 Å) and 2 Tl at 3.31 Å"}, "lowest_mixture_of_other_formulas": [{"formula": "V3Se4", "space_group": "C2/m", "share_of_atoms": 0.5, "formation_energy_eV_per_atom": -1.047, "structure_is_from": "the Materials Project"}, {"formula": "V5Se8", "space_group": "C2/m", "share_of_atoms": 0.309, "formation_energy_eV_per_atom": -0.98, "structure_is_from": "the Materials Project"}, {"formula": "Tl3VSe4", "space_group": "I-43m", "share_of_atoms": 0.191, "formation_energy_eV_per_atom": -0.658, "structure_is_from": "the Materials Project"}], "energy_above_that_mixture_meV_per_atom": 4}, "measured": ["Measured at an unlisted temperature, in space group C2/m: a = 18.354 Å, b = 3.466 Å, c = 8.904 Å and β = 104.03° (Klepp and Boller, Journal of Solid State Chemistry 48, 388, 1983; COD 1536711). The relaxed volume is 8.5% larger. The relaxed crystal is less symmetric than the measured one: its cell's shape differs by strains of up to 2.9%, and its atoms are displaced by up to 0.23 Å.", "Measured on TlV5Se8 (C2/m): volume 19.62 Å³/atom (diffraction)."], "structure": {"cell": {"a": 18.847, "b": 3.663, "c": 8.948, "beta": 105.18}, "sites": [["Tl", "2a", 0, 0, 0], ["V", "2a", 0.1489, 0, 0.4674], ["V", "2a", 0.2003, 0, 0.8307], ["V", "2a", 0.4818, 0, 0.4924], ["V", "2a", 0.7762, 0, 0.1293], ["V", "2a", 0.8431, 0, 0.5043], ["Se", "2a", 0.0646, 0, 0.6443], ["Se", "2a", 0.2543, 0, 0.3269], ["Se", "2a", 0.3263, 0, 0.9931], ["Se", "2a", 0.4067, 0, 0.6799], ["Se", "2a", 0.5727, 0, 0.3102], ["Se", "2a", 0.6512, 0, 0.9732], ["Se", "2a", 0.7325, 0, 0.6436], ["Se", "2a", 0.9154, 0, 0.3141]], "relaxed_in": "r²SCAN", "before_relaxation": {"source": "a measured one from the Crystallography Open Database", "space_group": "C2/m", "cell": {"a": 18.354, "b": 3.466, "c": 8.904, "beta": 104.03}, "sites": [["Tl", "2a", 0, 0, 0], ["V", "2d", 0, 0.5, 0.5], ["V", "4i", 0.149, 0, 0.4955], ["V", "4i", 0.21, 0, 0.8521], ["Se", "4i", 0.0722, 0, 0.6822], ["Se", "4i", 0.2583, 0, 0.3418], ["Se", "4i", 0.3405, 0, 0.9979], ["Se", "4i", 0.4151, 0, 0.6849]]}}, "notes_on_the_results": {"notes": ["Its volume ends 8% larger than in the measured structure from which it began, which is beyond the usual error.", "The crystal's relaxation began in space group C2/m with 14 atoms in the primitive cell, and didn't keep that symmetry.", "Through its 10 Se, Tl shares faces with 2 Tl and 2 V, edges with 6 V, and corners with 14 V. Through their 6 Se, V1 and V5 each share a face with 1 V, edges with 1 Tl and 6 V, and corners with 3 Tl and 4 V (V–Se–V 126 to 133°). Through their 6 Se, V2 and V4 each share faces with 1 Tl and 1 V, edges with 4 V, and corners with 4 Tl and 6 V (V–Se–V 126 to 133°). Through its 6 Se, V3 shares edges with 4 Tl and 6 V, and corners with 4 V (V–Se–V 129 to 133°).", "Another structure of this formula, a measured one (COD 1536711) in space group C2/m, lies 6 meV per atom above the crystal.", "The magnetic order is undecided, since an order that lay near or below parallel spins in rougher runs has no final run on this structure.", "The band gap is indirect, from a point near k = (0.27, 0, −0.11) to the zone-boundary point k = (1, 0, 0). At their nearest, the two edges' k-points lie 0.29 Å⁻¹ apart. Both edges of the gap belong to the majority spin. The least direct gap within one spin lies at the zone-boundary point k = (1, 0, 0). Here k is in the reciprocal axes of the conventional cell.", "Spin–orbit coupling changes the gap by at most a third, and on average narrows the direct gaps by under a third of the least one, so the bands are taken not to be inverted by it.", "Calculated moments can open a gap as narrow as this crystal's in one that is really a metal, as r²SCAN's do in TaSe₂, though a real gap may also be wider."]}, "run_times": {"relaxation_and_ground_state": ["Our DFT code, r²SCAN single point (14 atoms, 40 k-points, spin-polarised): 15 s on 4 vCPUs (AMD EPYC).", "Our DFT code, r²SCAN single point, 37 runs (light settings): from 11 s (14 atoms, 192 k-points) to 84 s (28 atoms, 96 k-points, spin-polarised) on 16 vCPUs (AMD EPYC), summing to 21 min.", "Our DFT code, r²SCAN relaxation, 15 runs (spin-polarised): from 25 s (14 atoms, 144 k-points, 2 steps) to 2.4 min (14 atoms, 144 k-points, 9 steps) on 16 vCPUs (AMD EPYC), summing to 19 min.", "Our DFT code, r²SCAN single point with band energies, 3 runs (14 atoms, spin-polarised): from 19 s (60 k-points, bands at 16 k-points) to 1.8 min (432 k-points, bands at 157 k-points) on 16 vCPUs (AMD EPYC), summing to 3.5 min.", "Our DFT code, r²SCAN+SOC single point with band energies, 2 runs (14 atoms, 60 k-points): 6.8 min (bands at 16 k-points) and 12 min (with a search for the band edges over many further k-points) on 16 vCPUs (AMD EPYC).", "Together these used 17 vCPU-hours."]}}